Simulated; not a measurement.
{"formula": "La10Se19", "space_group": "P4_2/n", "property": "orbital make-up of the electronic states", "method": {"name": "r²SCAN+rVV10, with Löwdin's projections of the states", "program": "our DFT code", "known_error": "In our tests on 61 crystals, our DFT code and VASP agreed within 0.05 eV on a centre and 1 point on a share nine times in ten, but another choice of orbitals often changes a share by 10 to 60% of itself, and typically moves a centre by 0.1 eV, or by 0.3 for an early metal's d and 0.7 for a metal's p."}, "notes": ["Our DFT code projects the states on free atoms' orbitals, made orthogonal by Löwdin's method, and our own script averages over energy, so counts and shares are approximate.", "A shell's centre is the mean energy of the middle 80% of its filled states, over all its element's atoms, and its marks are the means around their 10% and 90% points. Its count includes its share of the bonds, so a formally empty shell has one too.", "Energies are from the valence-band top, and states are counted down to −12 eV, or −17 for La 5d and Se 4p. A shell may have gaps between its marks, so its centre is a mean and needn't be a level. Weight in a distant band can pull a mark far out, and the centre too.", "The shares of the highest filled and the lowest empty state are means over any states that are degenerate with them. Those within 0.3 eV can differ, since a flatter band nearby can outweigh that state.", "The rest of the states lies in shells that aren't named, such as most elements' outer s, or in no orbital, as between the atoms. Most metals' empty p shells aren't projected on, so their neighbours' counts and shares take in part of that weight.", "The d shell of La is wide enough to take in part of the neighbours' states, so its weight in the filled states can be too high.", "The f shell of La is empty in the free atom, so its count is mixed in from other states, and its weight in the filled states depends much on the projection.", "r²SCAN puts the empty f levels of La too low, so their share of the lowest empty states can be too high.", "These states are calculated without spin–orbit coupling, which would split Se 4p."], "caution": "The crystal's structure or ground state is in some doubt; see the notes after the results.", "values": {"filled_shells": {"La 5d": {"electrons_per_atom": 1.8, "centre_eV": null, "lower_mark_eV": null, "upper_mark_eV": -1.4}, "La 4f": {"electrons_per_atom": 0.2, "centre_eV": -1.63, "lower_mark_eV": -3.3, "upper_mark_eV": -0.6}, "Se 4p": {"electrons_per_atom": 4.5, "centre_eV": -2.38, "lower_mark_eV": -4.5, "upper_mark_eV": -0.9}}, "shares_within_0.3_eV_of_the_valence_band_top_percent": {"Se 4p": 86, "La 5d": 6, "La 4f": 4, "the rest": 4}, "shares_within_0.3_eV_of_the_conduction_band_bottom_percent": {"La 5d": 82, "La 4f": 6, "Se 4p": 6, "the rest": 6}, "shares_of_the_highest_filled_state_percent": {"Se 4p": 86, "La 5d": 5, "La 4f": 5, "the rest": 4}, "shares_of_the_lowest_empty_state_percent": {"La 5d": 86, "La 4f": 4, "Se 4p": 4, "the rest": 6}}, "structure": {"origin_choice": 2, "cell": {"a": 9.462, "c": 17.107}, "sites": [["La", "4e", 0.75, 0.25, 0.1153], ["La", "8g", 0.043, 0.1528, 0.3795], ["La", "8g", 0.0543, 0.1482, 0.8964], ["Se", "2a", 0.25, 0.25, 0.25], ["Se", "4e", 0.75, 0.25, 0.4341], ["Se", "8g", 0.028, 0.6786, 0.2504], ["Se", "8g", 0.0486, 0.1522, 0.0736], ["Se", "8g", 0.0525, 0.1488, 0.5631], ["Se", "8g", 0.0708, 0.6145, 0.7492]], "relaxed_in": "r²SCAN+rVV10", "starting_structure": "a calculated one from the Materials Project"}, "ground_state": {"method": "r²SCAN+rVV10", "program": "our DFT code", "energy_above_hull_meV_per_atom": 0, "magnetic_order": "none"}, "notes_on_the_results": {"notes": ["Part of La 5d lies far down, among the s bands, which pull its lower mark down to −11.7 eV, and can pull its centre too, which comes out at −3.44 eV, so neither is given as a value.", "The remaining notes are on the crystal's structure and ground state.", "At its size, the gap in r²SCAN+rVV10 is typically 20 to 40% too narrow, by our tests, and can be under half the real one."]}, "run_times": {"this_property": ["Our DFT code, r²SCAN+rVV10 single point with density of states (58 atoms, 3×3×3 k-mesh, 144-point k-mesh for the density of states): 19 min on 16 vCPUs (AMD EPYC)."]}}